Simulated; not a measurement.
{"formula": "NaNF", "space_group": "P2_1/c", "property": "relaxed structure and formation energy", "method": {"name": "r²SCAN", "program": "dft", "known_error": "On oxides and halides in our tests, it missed measured formation enthalpies by 0.07 eV per atom and volumes by 1% on average. Its competing phases and elements may have used any of our builds. Put on one zero, their energies agreed within 0.13 meV per atom in nine of ten, but about one magnetic run in fifty ended in another state."}, "notes": ["A learned potential took the relaxation's first steps, and DFT finished it. No distortion of lower symmetry was looked for, except any that an order of spins or orbitals brings, so the crystal may be unstable against one.", "The hull is built from a list of measured and predicted phases of these elements, in the same method. Most of those were relaxed by a learned potential and then loosely by DFT, which in a few left the potential's cell as it was.", "The formation energy is relative to bcc Na, N₂ molecules and F₂ molecules.", "Our list of phases has no other structure of this formula, so none was compared.", "The gap in r²SCAN is typically 20 to 30% too narrow, by our tests."], "structure": {"cell": {"a": 8.569, "b": 3.234, "c": 6.359, "beta": 96.13}, "sites": [["Na", "4e", 0.1335, 0.2501, 0.394], ["N", "4e", 0.4425, 0.0649, 0.4727], ["F", "4e", 0.1366, 0.7495, 0.6448]], "relaxed_in": "r²SCAN", "before_relaxation": {"source": "a calculated one from the Alexandria database", "space_group": "P2_1/c", "cell": {"a": 8.814, "b": 3.299, "c": 6.475, "beta": 94.64}, "sites": [["Na", "4e", 0.1323, 0.2497, 0.3885], ["N", "4e", 0.444, 0.0637, 0.4703], ["F", "4e", 0.135, 0.7495, 0.6391]]}}, "values": {"formation_energy_eV_per_atom": -1.91, "energy_above_hull_meV_per_atom": 63, "cohesive_energy_eV_per_atom": 4.16, "band_gap_eV": 4.55, "gap_is_direct": true, "least_direct_gap_eV": 4.55, "density_g_per_cm3": 2.12, "volume_Å3_per_atom": 14.6, "magnetic_order": "none", "dimensions_of_bonding": 3, "is_polar": false, "nearest_neighbours_Å": {"N–N": 1.09, "Na–F": 2.27}, "neighbours": {"Na": "5 F (4 at 2.27 and 1 at 2.30 Å) and 1 N at 2.71 Å [NaF₅N octahedron, angles 77 to 102°]", "N": "1 N at 1.09 Å and 1 Na at 2.71 Å", "F": "5 Na (4 at 2.27 and 1 at 2.30 Å)"}, "shortest_distances_of_other_pairs_Å": {"Na–Na": 3.18}, "lowest_mixture_of_other_formulas": [{"formula": "NaF", "space_group": "Fm-3m", "share_of_atoms": 0.667, "formation_energy_eV_per_atom": -2.951, "structure_is_from": "the Materials Project"}, {"formula": "N2", "space_group": "Pa-3", "share_of_atoms": 0.333, "formation_energy_eV_per_atom": -0.016, "structure_is_from": "the Materials Project"}], "energy_above_that_mixture_meV_per_atom": 63}, "notes_on_the_results": {"notes": ["Through its 1 N and 5 F, Na shares edges with 8 Na, and corners with 4 Na (Na–F–Na 179°).", "No moments survive from a start with parallel spins.", "The band gap is direct, at Γ."]}, "run_times": {"relaxation_and_ground_state": ["The learned potential PET-MAD, first guess at the structure, which DFT may not use (12 atoms): 14 s on 4 vCPUs (Intel Xeon).", "r²SCAN single point, 2 runs (12 atoms): 17 s (60 k-points, spin-polarised) and 19 s (216 k-points) on 4 vCPUs (Intel Xeon).", "r²SCAN relaxation (12 atoms, 60 k-points, 12 steps): 22 s on 4 vCPUs (Intel Xeon).", "r²SCAN single point with band energies (12 atoms, 60 k-points, bands at 124 k-points): 6 s on 16 vCPUs (Intel Xeon).", "r²SCAN single point with band energies (12 atoms, 60 k-points, bands at 5 k-points): 11 s on 4 vCPUs (Intel Xeon).", "Together these used 7.1 vCPU-minutes."]}}